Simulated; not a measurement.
{"material": "amorphous Ti₆₃Al₂₀La₁₇ oxide", "family": "optical oxide films and glasses", "design": {"base": "Ti", "second": "La", "second_percent": 17, "third": "Al", "third_percent": 20, "fourth": null, "fourth_percent": 0}, "nominal_atomic_percent": {"Al": 7.1, "La": 6.04, "O": 64.48, "Ti": 22.38}, "method": "One cell of this glass, which learned potentials quenched from the melt and DFT then relaxed. One cell's values scatter about the glass's. Springs kept the hot anions from pairing. So fast a quench leaves more disorder than a real glass has, and the composition may really crystallise or unmix. VASP then calculated the cells in r²SCAN+rVV10 at one k-point, without spin. A learned potential proposes how the ions follow a strain or a field, and directions in which it slides are pinned. That can leave one cell's modulus a fifth too high. The moduli are Voigt's averages, an upper bound. Neighbours are counted within 1.32 times the cation's usual distance to its three nearest anions, and their means are over the cations. The mean bond length averages each kind of bond's median. The formation energy is from the elements' crystals and molecules, with no correction. The electrons' responses are plain r²SCAN's. The spectrum is of independent electrons on a finer mesh, with the empty bands raised by HSE06's shift. Tauc's line is fitted where α is 30,000 to 200,000 per cm, and no gap is given where it ends well below the cells' lowest transitions. The index is at 633 nm, from ε∞ in a finite field, with that spectrum's dispersion.", "check_against_measurements": {"summary": "Against measurements on dense films and bulk glasses of oxides and oxynitrides, this method's mean error, and its root-mean-square error in a change, were: density 1% low and 5% (45 cases); Young's modulus 18% low and 21% (29 cases); index 1% high and 3% (34 cases); dielectric constant κ 3% low and 37% (76 cases); Tauc gap 13% low and 23% (31 cases, and 1 with no value). Over amorphous materials of all sorts, they were 1% high and 2% for 50 bond lengths, and 1% high and 13% for 53 coordination numbers. No formation energy or thermal conductivity was compared.", "properties": {"density": {"bar": "met", "least_change_taken_as_resolved": "12%"}, "Young's modulus": {"bar": "missed, with an error in a change of 21% (23% among films), against a bar of 11% and 64% for predicting no change", "least_change_taken_as_resolved": "26%"}, "refractive index": {"bar": "missed, with an error in a change of 4.1% among films, against a bar of 3.5% and 19% for predicting no change", "least_change_taken_as_resolved": "7%"}, "dielectric constant κ": {"bar": "missed, with an error in a change of 37% (45% among films), against a bar of 15% and 90% for predicting no change", "least_change_taken_as_resolved": "57%"}, "Tauc gap": {"bar": "missed, with an error in a change of 23%, against a bar of 9% and 39% for predicting no change", "least_change_taken_as_resolved": "26%"}, "mean bond length": {"bar": "missed, with an error in a change of 2.7% among films, against a bar of 2% and 22% for predicting no change", "least_change_taken_as_resolved": "4%"}, "mean coordination number": {"bar": "missed, with an error in a change of 13% (15% among films), against a bar of 10% and 69% for predicting no change", "least_change_taken_as_resolved": "17%"}}}, "atoms_in_the_cell": {"Al": 6, "La": 6, "O": 62, "Ti": 22}, "density_g_per_cm3": 4.46, "youngs_modulus_gpa": 135.536, "mean_coordination": 5.912, "mean_bond_length_angstrom": 2.071, "formation_energy_ev_per_atom": -3.409, "static_dielectric_constant": 24.998, "refractive_index": 2.228, "tauc_gap_ev": 4.324, "bulk_modulus_gpa": 118.058, "shear_modulus_gpa": 51.784, "electronic_dielectric_constant": 4.726, "hse06_gap_between_levels_at_gamma_ev": 4.296, "failures": [], "structure_from_the_learned_potential": {"cubic_cell_side_angstrom": 10.436, "positions_angstrom": {"Al": [[5.999, 8.495, 4.428], [0.054, 1.274, 1.367], [6.384, 1.268, 8.235], [1.518, 4.006, 2.407], [1.956, 6.695, 7.34], [5.381, 0.79, 5.735]], "La": [[8.289, 3.659, 1.106], [0.072, 2.218, 8.481], [4.576, 9.15, 8.044], [0.674, 1.263, 4.407], [6.95, 7.351, 0.867], [4.521, 2.965, 3.152]], "O": [[6.849, 1.453, 1.615], [8.033, 9.525, 1.072], [8.313, 5.69, 2.381], [6.634, 0.055, 6.843], [0.814, 7.052, 4.342], [8.261, 0.8, 8.523], [4.135, 1.925, 5.182], [10.211, 9.398, 9.928], [3.584, 6.69, 8.184], [0.856, 10.158, 1.725], [3.461, 9.087, 1.443], [6.64, 2.77, 7.134], [2.239, 3.524, 4.073], [6.64, 1.533, 4.488], [3.361, 4.31, 6.389], [9.208, 1.64, 0.239], [2.979, 6.625, 5.675], [0.859, 5.471, 6.543], [7.067, 5.176, 10.081], [2.379, 10.109, 4.497], [9.374, 3.366, 6.671], [5.939, 5.376, 7.461], [2.945, 3.547, 1.439], [0.394, 2.625, 2.396], [9.883, 4.392, 9.629], [0.818, 7.119, 8.706], [2.51, 9.638, 9.376], [4.554, 4.08, 9.55], [9.445, 8.027, 2.817], [9.307, 7.069, 0.278], [1.994, 8.489, 6.915], [0.246, 5.096, 1.619], [8.55, 5.803, 7.39], [3.285, 0.945, 2.433], [5.699, 9.687, 2.912], [0.067, 4.721, 4.219], [8.95, 1.086, 5.748], [5.253, 4.958, 4.669], [6.245, 7.114, 3.282], [2.454, 5.654, 2.939], [3.29, 8.013, 3.607], [1.567, 1.886, 6.426], [6.504, 7.759, 8.794], [8.499, 8.389, 6.703], [7.896, 4.129, 4.806], [4.788, 9.64, 5.182], [6.786, 2.519, 9.612], [2.094, 5.243, 10.055], [2.392, 2.926, 8.496], [0.108, 9.348, 5.075], [1.251, 7.51, 1.238], [3.957, 1.303, 10.408], [6.317, 4.295, 2.408], [7.641, 9.291, 4.393], [5.873, 7.421, 5.982], [6.1, 10.402, 9.532], [4.307, 6.67, 0.777], [4.556, 1.152, 7.507], [0.045, 10.31, 7.591], [8.679, 6.47, 4.792], [9.122, 0.807, 2.894], [1.44, 1.638, 0.132]], "Ti": [[2.921, 7.201, 1.99], [10.184, 8.65, 1.155], [0.934, 9.062, 8.592], [7.813, 2.611, 5.768], [1.885, 5.193, 4.84], [9.478, 5.074, 6.029], [3.022, 2.793, 10.196], [2.684, 0.144, 0.676], [6.321, 4.123, 8.884], [6.883, 5.422, 3.693], [7.553, 0.546, 0.089], [1.89, 8.446, 5.027], [3.185, 2.455, 6.779], [0.202, 5.885, 10.169], [7.195, 7.054, 7.322], [3.722, 5.731, 9.75], [8.639, 10.247, 7.023], [3.86, 9.853, 3.236], [9.993, 6.137, 3.047], [4.629, 5.673, 6.168], [9.143, 8.3, 4.715], [7.402, 0.416, 3.078]]}}, "structure_relaxed_by_dft": {"cubic_cell_side_angstrom": 10.422, "positions_angstrom": {"Al": [[5.997, 8.476, 4.428], [0.046, 1.276, 1.392], [6.379, 1.269, 8.219], [1.555, 3.968, 2.389], [1.949, 6.67, 7.314], [5.374, 0.8, 5.719]], "La": [[8.343, 3.697, 1.137], [0.11, 2.244, 8.469], [4.629, 9.099, 7.954], [0.653, 1.274, 4.444], [6.929, 7.307, 0.89], [4.611, 2.956, 3.138]], "O": [[6.83, 1.413, 1.631], [8.066, 9.494, 1.057], [8.464, 5.663, 2.501], [6.646, 0.069, 6.814], [0.649, 7.119, 4.396], [8.262, 0.816, 8.508], [4.147, 1.957, 5.175], [10.134, 9.29, 9.842], [3.584, 6.689, 8.145], [0.821, 10.116, 1.633], [3.369, 9.04, 1.436], [6.625, 2.778, 7.138], [2.272, 3.534, 4.065], [6.623, 1.517, 4.469], [3.364, 4.325, 6.403], [9.209, 1.645, 0.244], [2.913, 6.601, 5.641], [0.828, 5.441, 6.547], [7.055, 5.174, 10.099], [2.351, 10.096, 4.455], [9.363, 3.351, 6.664], [5.938, 5.364, 7.447], [3.018, 3.588, 1.45], [0.435, 2.595, 2.441], [9.845, 4.376, 9.528], [0.825, 7.103, 8.679], [2.492, 9.629, 9.357], [4.566, 4.081, 9.518], [9.35, 7.99, 2.814], [9.287, 7.008, 0.317], [1.979, 8.475, 6.9], [0.285, 4.957, 1.471], [8.563, 5.755, 7.48], [3.312, 0.926, 2.407], [5.687, 9.636, 2.887], [0.037, 4.806, 4.18], [8.941, 1.079, 5.705], [5.299, 4.964, 4.684], [6.256, 7.099, 3.276], [2.214, 5.688, 2.953], [3.244, 7.974, 3.606], [1.571, 1.96, 6.412], [6.508, 7.722, 8.752], [8.535, 8.4, 6.769], [7.928, 4.088, 4.799], [4.773, 9.639, 5.156], [6.777, 2.507, 9.612], [2.092, 5.243, 9.992], [2.426, 2.908, 8.5], [0.074, 9.363, 5.112], [1.091, 7.444, 1.43], [3.967, 1.282, 10.369], [6.393, 4.312, 2.414], [7.642, 9.262, 4.403], [5.804, 7.455, 6.013], [6.116, 10.373, 9.512], [4.25, 6.657, 0.788], [4.567, 1.144, 7.486], [0.087, 10.354, 7.579], [8.401, 6.5, 5.031], [9.124, 0.803, 2.867], [1.464, 1.67, 0.177]], "Ti": [[2.852, 7.214, 1.987], [10.009, 8.714, 1.121], [0.945, 9.059, 8.541], [7.82, 2.595, 5.786], [1.838, 5.14, 4.86], [9.417, 5.075, 6.011], [3.064, 2.793, 10.191], [2.667, 0.156, 0.656], [6.345, 4.125, 8.871], [6.974, 5.441, 3.716], [7.537, 0.577, 0.08], [1.829, 8.455, 5.025], [3.208, 2.484, 6.77], [0.189, 5.849, 10.08], [7.247, 7.021, 7.28], [3.725, 5.725, 9.713], [8.652, 10.237, 7.015], [3.846, 9.814, 3.22], [10.252, 6.223, 2.815], [4.641, 5.699, 6.154], [9.146, 8.215, 4.707], [7.407, 0.389, 3.098]]}}, "run_times": ["melt and quench on the learned potential PET-MAD-S 1.6 (with VASP's single points, to correct its pressure), 6 runs (96 to 104 atoms): 6,182 to 9,542 s each on 4 vCPUs (AMD EPYC).", "r²SCAN+rVV10 relaxation in VASP, 6 runs (96 to 104 atoms): 351 to 3,148 s each on 16 vCPUs (AMD EPYC, Intel Xeon).", "r²SCAN response to a field in VASP, 4 runs (96 to 104 atoms): 1,305 to 3,093 s each on 16 vCPUs (AMD EPYC, Intel Xeon).", "r²SCAN+rVV10 force constants in VASP, 4 runs (96 to 104 atoms): 618 to 1,319 s each on 16 vCPUs (AMD EPYC, Intel Xeon).", "r²SCAN+rVV10 elastic constants in VASP, 5 runs (96 to 104 atoms): 961 to 2,572 s each on 16 vCPUs (AMD EPYC, Intel Xeon).", "HSE06 levels in VASP, 4 runs (96 to 104 atoms): 373 to 518 s each on 16 vCPUs (AMD EPYC, Intel Xeon).", "r²SCAN optical spectrum in VASP, 4 runs (96 to 104 atoms): 885 to 1,397 s each on 16 vCPUs (AMD EPYC, Intel Xeon).", "r²SCAN+rVV10 elastic constants in VASP, with no result: 2,228 s on 16 vCPUs (AMD EPYC)."]}